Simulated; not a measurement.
{"formula": "Mg3RhPt2", "space_group": "P4/mmm", "property": "orbital make-up of the electronic states", "method": {"name": "r²SCAN, with Löwdin's projections of the states", "program": "our DFT code", "known_error": "In our tests on 61 crystals, our DFT code and VASP agreed within 0.05 eV on a centre and 1 point on a share nine times in ten, but another choice of orbitals often changes a share by 10 to 60% of itself, and typically moves a centre by 0.1 eV, or by 0.3 for an early metal's d and 0.7 for a metal's p."}, "notes": ["Our DFT code projects the states on free atoms' orbitals, made orthogonal by Löwdin's method, and our own script averages over energy, so counts and shares are approximate.", "A shell's centre is the mean energy of the middle 80% of its filled states, over all its element's atoms, and its marks are the means around their 10% and 90% points. Its count includes its share of the bonds, so a formally empty shell has one too.", "Energies are from the Fermi level, and states are counted down to −12 eV. A shell may have gaps between its marks, so its centre is a mean and needn't be a level. Weight in a distant band can pull a mark far out, and the centre too.", "Densities of states are of both spins, and are converged to about 5%, except beside narrow peaks and in dips. Those at the Fermi level are averaged over about 0.1 eV, so beside a steep edge they take in its tail.", "These states are calculated without spin–orbit coupling, which would split Pt 5d."], "caution": "Some of these results are doubtful; see the notes after them.", "values": {"filled_shells": {"Rh 4d": {"electrons_per_atom": 8.9, "centre_eV": -1.84, "lower_mark_eV": -3.5, "upper_mark_eV": -0.8}, "Pt 5d": {"electrons_per_atom": 9.4, "centre_eV": -3.3, "lower_mark_eV": -4.8, "upper_mark_eV": -1.8}}, "states_at_the_fermi_level_per_eV_per_atom": 0.26, "mean_states_per_eV_per_atom_in_ranges_from_the_fermi_level": {"−1.5 to 0 eV": 0.7, "−0.3 to 0 eV": 0.26, "0 to 0.3 eV": 0.25, "0 to 1.5 eV": 0.28}, "shares_at_the_fermi_level_percent": {"Rh 4d": 24, "Pt 5d": 22, "the rest": 54}, "states_at_the_fermi_level_per_eV_per_atom_of_its_element": {"Rh 4d": 0.38, "Pt 5d": 0.18}}, "structure": {"cell": {"a": 3.127, "c": 9.276}, "sites": [["Mg", "1a", 0, 0, 0], ["Mg", "2g", 0, 0, 0.3398], ["Rh", "1d", 0.5, 0.5, 0.5], ["Pt", "2h", 0.5, 0.5, 0.1688]], "relaxed_in": "r²SCAN", "starting_structure": "a calculated one from the Alexandria database"}, "ground_state": {"method": "r²SCAN", "program": "our DFT code", "energy_above_hull_meV_per_atom": 25, "magnetic_order": "none"}, "notes_on_the_results": {"notes": ["Within 1.5 eV of the Fermi level the density of states, per eV and atom and averaged over about 0.1 eV, is highest (1.16) at −0.95 eV. Within 1.5 eV of the Fermi level it is lowest (0.22) at +0.70 eV.", "The rest of the states lies in shells that aren't named, such as most elements' outer s, or in no orbital, as between the atoms. At the Fermi level it is so large that the named shells are a poor description. Most metals' empty p shells aren't projected on, so their neighbours' counts and shares take in part of that weight.", "The remaining notes are on the crystal's structure and ground state.", "The crystal lies 25 meV per atom above another structure of this formula, one built by analogy with a form of Li₂Mg₃Rh, in space group P-3m1."]}, "run_times": {"this_property": ["Our DFT code, r²SCAN single point with density of states (6 atoms, 484 k-points, 3,087-point k-mesh for the density of states): 27 s on 4 vCPUs (Intel Xeon)."]}}